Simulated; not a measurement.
{"formula": "Cu3TaS4", "space_group": "P-43m", "property": "point defect", "of": {"defect": "W on Ta's site"}, "method": {"name": "HSE06 supercell at one k-point, with the atoms held where r²SCAN left them after a search in PBEsol, and corrected for its size", "program": "VASP 6.6.1, with our DFT code for the band gap and the permittivities, and pydefect 0.10.1 for the correction"}, "notes": ["Charges from +1 to −1 were calculated, in a supercell of 48 atoms whose images lie 9.5 Å apart. There, at one mean-value k-point, away from Γ, VASP relaxed eleven defect structures with PBEsol, and then, with r²SCAN, the best at each charge that the defect held. A relaxation stops, often at its first step in the second functional, once it is predicted to gain under 4 meV more in the first or 8 meV in the second, and that gain is counted. One that runs out of steps may have up to 50 meV left. The size correction (after Kumagai and Oba) uses a static permittivity of 6.1.", "Where W has a partly filled d or f shell, its levels are less sure, since its structures and spins come from semilocal functionals, and a hybrid too can misplace such a shell.", "Each charge's spin was chosen at a k-point that splits degenerate levels, and in PBEsol unless another came close there, so a higher one may be the true one. Only the nearest neighbours are listed, so longer bonds may be left out.", "Spin–orbit coupling is left out, though it is strong in the 5d shell of W, so any level or spin that involves that shell is less sure.", "The remaining notes are on the crystal's structure and ground state.", "r²SCAN puts Cu's and Ag's filled d levels too high, so such a compound's gap is typically 0.6 to 1.1 eV too narrow, and can close."], "caution": "Some of these results are doubtful; see the notes after them.", "values": {"host_band_gap_eV": 2.92, "stable_charges": [1, 0, -1], "transition_levels": [{"charges": "+1/0", "above_valence_band_eV": 1.67, "below_conduction_band_eV": 1.25}, {"charges": "0/-1", "above_valence_band_eV": 2.65, "below_conduction_band_eV": 0.27}]}, "structure": {"cell": {"a": 5.493}, "sites": [["Cu", "3c", 0, 0.5, 0.5], ["Ta", "1b", 0.5, 0.5, 0.5], ["S", "4e", 0.2576, 0.2576, 0.2576]], "relaxed_in": "r²SCAN", "starting_structure": "a calculated one from the Materials Project"}, "ground_state": {"method": "r²SCAN", "program": "our DFT code", "energy_above_hull_meV_per_atom": 0, "magnetic_order": "none"}, "notes_on_the_results": {"notes": ["VASP then ran HSE06 on three of the defect's structures and on the perfect cell, with the atoms held. Those are the states that were stable in r²SCAN or might become so, with any other spin that lay lowest in PBEsol but that neither of the two could hold, and the hybrid hasn't tested any other charge. The valence-band top is the perfect cell's highest level, moved by r²SCAN's step from its k-point to the true top, and the gap of 2.9 eV is HSE06's by our DFT code. These values leave out spin–orbit coupling, which narrows the ground state's gap by 0.05 eV.", "As the Fermi level rises through the gap, the defect's charge goes from +1 to 0, then −1. (+1/0) lies 1.67 eV above the valence-band top and 1.25 eV below the conduction-band bottom. (0/−1) lies 2.65 eV above the valence-band top and 0.27 eV below the conduction-band bottom.", "Counting from the valence-band top, the study from r²SCAN's energies, in the same gap, has (+1/0) at 1.82 eV; (0/−1) at 2.66 eV.", "At a charge of +1, it has 4 S at 2.26 Å and 6 Cu at 2.72 Å, where Ta had 4 S at 2.31 Å and 6 Cu at 2.75 Å. At a charge of 0, with one unpaired electron and 70% of the atoms' spin on one W, it has 4 S at 2.28 Å and 6 Cu at 2.73 Å, where Ta had 4 S at 2.31 Å and 6 Cu at 2.75 Å. At a charge of −1, with two unpaired electrons and 72% of the atoms' spin on one W, it has 4 S at 2.32 Å and 6 Cu at 2.73 to 2.76 Å, where Ta had 4 S at 2.31 Å and 6 Cu at 2.75 Å.", "HSE06 often makes so wide a gap too narrow, by a few tenths of an eV or, in the widest, by over 2 eV, so levels may lie further from one edge or both than is given, and one just inside the true gap may be missed."], "on_the_method": {"known_error": "Twenty donors' levels were 0.13 eV from measured ones on average, but the eight deeper than 0.1 eV were 0.3 off and the worst 1.2."}}, "run_times": {"this_property": ["Our DFT code, r²SCAN single point (8 atoms, 54 k-points): 5 s on 4 vCPUs (AMD EPYC 9R45).", "Our DFT code, HSE06 single point with band energies (8 atoms, 54 k-points, bands at 4 k-points): 18 s on 16 vCPUs (AMD EPYC).", "Our DFT code, r²SCAN single point with band energies (8 atoms, 108 k-points, bands at 4 k-points): 3 s on 4 vCPUs (AMD EPYC).", "Our DFT code, r²SCAN DFPT Γ-point phonons, permittivity and Born charges with their ground state (8 atoms, 5×5×5 k-mesh, further k-points of its own for the field's response): 19 s on 16 vCPUs (AMD EPYC).", "pydefect, finite-size charge corrections, 13 runs: 2 s each on 4 vCPUs, summing to 26 s.", "Its runs, timed or not, include those on the perfect crystal, and the semilocal search for the defect's structures."]}}